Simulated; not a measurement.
{"formula": "KLaUS4", "space_group": "Imma", "property": "orbital make-up of the electronic states", "method": {"name": "r²SCAN+rVV10, with Löwdin's projections of the states", "program": "our DFT code", "known_error": "In our tests on 61 crystals, our DFT code and VASP agreed within 0.05 eV on a centre and 1 point on a share nine times in ten, but another choice of orbitals often changes a share by 10 to 60% of itself, and typically moves a centre by 0.1 eV, or by 0.3 for an early metal's d and 0.7 for a metal's p."}, "notes": ["Our DFT code projects the states on free atoms' orbitals, made orthogonal by Löwdin's method, and our own script averages over energy, so counts and shares are approximate.", "The remaining notes are on the crystal's structure and ground state.", "A partly filled 5f shell has several states in r²SCAN, and a calculation can end in one that is up to 0.1 eV per atom above the lowest, with another gap and another ranking of the magnetic orders.", "The ground state's moments on uranium are the spins alone, without the orbital moments that spin–orbit coupling brings. The real moments on uranium, and their order, may be quite different, or they may vanish.", "r²SCAN puts the filled 5f levels of uranium too high and the empty ones too low, so the real gap may be much wider than r²SCAN's.", "The ground state's two gaps alone don't show whether spin–orbit coupling has inverted the bands.", "With spin–orbit coupling a gap in r²SCAN+rVV10 is usually too narrow, unless the bands are inverted, so it needn't be nearer the real one than the gap without.", "r²SCAN+rVV10 can choose the wrong magnetic order, or give one to a crystal that really has none."], "structure": {"cell": {"a": 8.386, "b": 8.705, "c": 12.036}, "sites": [["K", "4e", 0, 0.25, 0.6288], ["La", "4a", 0, 0, 0], ["U", "4c", 0.25, 0.25, 0.25], ["S", "8h", 0, 0.0459, 0.2396], ["S", "8i", 0.2232, 0.25, 0.0269]], "relaxed_in": "r²SCAN+rVV10", "starting_structure": "a calculated one from the Alexandria database"}, "values": {"filled_shells": null, "shares_of_the_band_edges_percent": null}, "ground_state": {"method": "r²SCAN+rVV10", "program": "our DFT code", "energy_above_hull_meV_per_atom": 121, "magnetic_order": "antiferromagnetic"}, "notes_on_the_results": {"notes": ["A run for this analysis departs from the ground state's: the gap between the same k-points is 0.36 eV in place of 0.65. So one of the two isn't converged, or they are in different states. For that reason its figures, which follow, don't count as the crystal's values. Filled states per atom, of the shells that this analysis covers, with their centre, and in brackets their mean energies around the 10% and the 90% mark: K 3p, 6.0 electrons at −14.09 eV (−14.14 to −13.68); La 5d, 1.7 electrons at −4.16 eV (−12.27 to −2.42); La 4f, 0.2 electrons at −2.34 eV (−3.47 to −1.87); U 6d, 2.3 electrons at −4.92 eV (−12.67 to −2.76); U 5f, 2.8 electrons at −1.23 eV (−2.76 to −0.26); S 3p, 4.6 electrons at −2.94 eV (−3.99 to −2.09). Energies are from the valence-band top, and states are counted down to −12 eV, or −17 for K 3p, La 5d, U 6d and S 3p. A shell may have gaps between its marks, and a little weight in a distant band can pull either one far out. The d shells of La and U are wide enough to take in part of their neighbours' states, so their counts can be too high. The f shell of La is empty in the free atom, so what is counted in it is mixed in from other states, and depends much on the projection. The highest energy at which K 3p holds most of the states is −14.05 eV, and the next band begins 0.70 eV above that. In reality the 5f states of U are much changed by spin–orbit coupling and by correlation, which are left out, so their figures are only a rough guide.", "A run for this analysis departs from the ground state's: the gap between the same k-points is 0.36 eV in place of 0.65. So one of the two isn't converged, or they are in different states. For that reason its figures, which follow, don't count as the crystal's values. States within 0.3 eV of the valence-band top: 75% U 5f, 14% S 3p, 4% La 5d, 3% U 6d, 1% La 4f and 3% in other orbitals. The highest filled state itself is 74% U 5f, 17% S 3p, 4% La 5d, 2% La 4f and 3% in other orbitals. The d shell of La is wide enough to take in part of its neighbours' states, so its share can be too high. States within 0.3 eV of the conduction-band bottom: 77% U 5f, 9% S 3p, 7% La 5d, 3% U 6d, 2% La 4f and 3% in other orbitals. The lowest empty state itself is 83% U 5f, 9% La 5d, 5% S 3p and 1% La 4f. The analysis covers only La 5d, La 4f, U 6d, U 5f and S 3p, so any other shell, such as the s of K, La and U, counts among the other orbitals, however large its part. In reality the 5f states of U are much changed by spin–orbit coupling and by correlation, which are left out, so their figures are only a rough guide."]}, "run_times": {"this_property": ["Our DFT code, r²SCAN+rVV10 single point with density of states, 2 runs (28 atoms, 256-point k-mesh for the density of states, spin-polarised): 13 min (48 k-points) and 13 min (108 k-points) on 16 vCPUs (Intel Xeon)."]}}